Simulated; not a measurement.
{"formula": "Hf3Co2Si3", "space_group": "Cmcm", "property": "Bader charges", "method": {"name": "r²SCAN, with Bader's analysis of the density", "program": "our DFT code", "known_error": "In our tests on over 100 crystals, our DFT code's and VASP's mean charges of an element differed by 0.01 e in the median, and by about 0.3 e at most, in perchlorates, where our DFT code's match a calculation with all the electrons."}, "notes": ["Sites are numbered by element in the order of the structure's list, and are given only where an element's atoms differ by 0.05 e or more.", "A Bader charge is not an oxidation state: in a salt it's usually smaller, and in an alloy it also counts how the atoms share the space.", "Our own script averages the atoms' charges, and gives any maximum of the density on a bond between two like atoms of a non-metal or metalloid to those atoms.", "Electrons between the atoms, as in an electride, count as an atom's unless the density has a maximum there.", "The values leave out spin–orbit coupling.", "The remaining notes are on the crystal's structure and ground state.", "r²SCAN puts the magnetic metals Cr, Fe and Co too low in energy beside many of their compounds, so one that has been made can seem unstable, most of all where that element is among its competing phases.", "r²SCAN can give a metal moments that are too large, or that the real one lacks, and can choose the wrong order."], "caution": "The crystal's structure or ground state is in some doubt; see the notes after the results.", "values": {"mean_charges_e": {"Hf": 1.48, "Co": -0.79, "Si": -0.95}, "charges_of_unlike_sites_e": {"Hf1": 1.42, "Hf2": 1.51, "Si1": -1.5, "Si2": -0.67}, "mean_basin_volumes_Å3": {"Hf": 14.1, "Co": 13.7, "Si": 16.7}}, "structure": {"cell": {"a": 3.817, "b": 9.865, "c": 12.755}, "sites": [["Hf", "4c", 0, 0.1334, 0.25], ["Hf", "8f", 0, 0.4238, 0.1164], ["Co", "8f", 0, 0.2796, 0.5805], ["Si", "4c", 0, 0.8334, 0.25], ["Si", "8f", 0, 0.1108, 0.0424]], "relaxed_in": "r²SCAN", "starting_structure": "a calculated one from the Materials Project"}, "ground_state": {"method": "r²SCAN", "program": "our DFT code", "energy_above_hull_meV_per_atom": 11, "magnetic_order": "ferromagnetic", "kind_of_order_is_decided_in_this_method": false}, "notes_on_the_results": {"notes": ["The remaining notes are on the crystal's structure and ground state.", "The magnetic order is undecided, since the lowest states are too close to rank with confidence."]}, "run_times": {"this_property": ["Our DFT code, r²SCAN single point with Bader charges (16 atoms, 480 k-points, spin-polarised): 59 s on 16 vCPUs (AMD EPYC)."]}}